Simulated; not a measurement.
{"formula": "Sr3NiRh2O9", "space_group": "P-3m1", "property": "relaxed structure and formation energy", "method": {"name": "r²SCAN+U (U = 2.4 eV on Ni)", "program": "dft", "known_error": "On oxides and halides with a U in our tests, it missed measured formation enthalpies by 0.03 eV per atom and volumes by 1% on average. Its competing phases and elements may have used any of our builds. Put on one zero, their energies agreed within 0.13 meV per atom in nine of ten, but about one magnetic run in fifty ended in another state."}, "notes": ["A learned potential took the relaxation's first steps, and DFT finished it. No distortion of lower symmetry was looked for, except any that an order of spins or orbitals brings, so the crystal may be unstable against one.", "The hull is built from a list of measured and predicted phases of these elements, in the same method. Most of those were relaxed by a learned potential and then loosely by DFT, which in a few left the potential's cell as it was.", "The energies of the metals with a U, and of O₂, F₂ and Cl₂, each have a shift that is fitted to measured formation enthalpies.", "The states at the Fermi level are averaged over about 0.1 eV.", "A label such as Sr1 counts that element's sites, in the structure's order.", "The formation energy is relative to fcc Sr (ferromagnetic in r²SCAN, unlike the real metal; the moments lower that metal by about 8 meV per Sr atom), Ni's fitted energy, fcc Rh and O₂'s fitted energy.", "Our list of phases has no other structure of this formula, so none was compared.", "The calculation leaves out spin–orbit coupling, which is strong on Rh, and can change or remove the moments, and with them the order and any gap.", "r²SCAN+U can choose the wrong magnetic order, or give one to a crystal that really has none."], "caution": "Some of these results are doubtful; see the notes after them.", "structure": {"cell": {"a": 5.543, "c": 6.809}, "sites": [["Sr", "1a", 0, 0, 0], ["Sr", "2d", "1/3", "2/3", 0.3421], ["Ni", "1b", 0, 0, 0.5], ["Rh", "2d", "1/3", "2/3", 0.8317], ["O", "3e", 0.5, 0, 0], ["O", "6i", 0.1701, 0.8299, 0.6715]], "relaxed_in": "r²SCAN+U (U = 2.4 eV on Ni)", "before_relaxation": {"source": "a calculated one from the Alexandria database", "space_group": "P-3m1", "cell": {"a": 5.621, "c": 6.903}, "sites": [["Sr", "1a", 0, 0, 0], ["Sr", "2d", "1/3", "2/3", 0.3422], ["Ni", "1b", 0, 0, 0.5], ["Rh", "2d", "1/3", "2/3", 0.8311], ["O", "3e", 0.5, 0, 0], ["O", "6i", 0.1697, 0.8303, 0.6708]]}}, "values": {"formation_energy_eV_per_atom": -1.912, "energy_above_hull_meV_per_atom": 6, "band_gap_eV": 0.0, "states_at_fermi_level_per_eV_per_atom": 0.29, "unenhanced_sommerfeld_coefficient_mJ_per_K2_per_mol_of_atoms": 0.68, "density_g_per_cm3": 6.15, "volume_Å3_per_atom": 12.08, "magnetic_order": "ferromagnetic", "kind_of_order_is_decided_in_this_method": true, "net_moment_μB_per_formula_unit": 6.0, "dimensions_of_bonding": 3, "is_polar": false, "nearest_neighbours_Å": {"Rh–O": 1.91, "Ni–O": 2.01, "Sr–O": 2.74}, "neighbours": {"Sr1": "12 O at 2.77 Å [SrO₁₂ cuboctahedron]", "Sr2": "12 O (3 at 2.74, 6 at 2.77 and 3 at 2.83 Å) [SrO₁₂ cuboctahedron]", "Ni": "6 O at 2.01 Å [NiO₆ octahedron]", "Rh": "6 O (3 at 1.91 and 3 at 1.97 Å) [RhO₆ octahedron]", "O1": "2 Rh at 1.97 Å (180° apart) and 4 Sr (2 at 2.77 and 2 at 2.83 Å)", "O2": "1 Rh at 1.91 Å, 1 Ni at 2.01 Å (Rh–O–Ni 179°) and 4 Sr (1 at 2.74 and 3 at 2.77 Å)"}, "shortest_distances_of_other_pairs_Å": {"Sr–Rh": 3.33, "Sr–Ni": 3.38, "Sr–Sr": 3.86, "Ni–Rh": 3.92, "Rh–Rh": 3.94}, "lowest_mixture_of_other_formulas": [{"formula": "SrRhO3", "space_group": "Cmcm", "share_of_atoms": 0.667, "formation_energy_eV_per_atom": -1.942, "structure_is_by_analogy": true}, {"formula": "SrNiO3", "space_group": "Pnma", "share_of_atoms": 0.333, "formation_energy_eV_per_atom": -1.87, "structure_is_from": "our own calculations"}], "energy_above_that_mixture_meV_per_atom": 6}, "notes_on_the_results": {"notes": ["Through its 12 O, Sr1 shares faces with 6 Sr, 2 Ni and 6 Rh, and corners with 12 Sr. Through its 12 O, Sr2 shares faces with 6 Sr, 3 Ni and 5 Rh, and corners with 12 Sr. Through its 6 O, Ni shares faces with 8 Sr, and corners with 6 Rh. Through its 6 O, Rh shares faces with 8 Sr, and corners with 3 Ni and 3 Rh (Rh–O–Rh 180°).", "The Rh ions lie on a symmetry axis and, by a rough count from the net moment, may have their d level partly filled, and no run started from a Jahn–Teller distortion that alternates from ion to ion. So r²SCAN+U could have missed a gap that needs such a distortion, or an order of the orbitals or charges.", "Occupations of the d shells' natural orbitals, out of 1 for each spin, with U = 2.4 eV on Ni: Ni, majority 1.00 × 3, 0.97 × 2 and minority 0.99 × 3, 0.15 × 2.", "The electrons with a U may settle in several states, and this is the lowest that a search found in this cell.", "The crystal comes out as a metal with its U, which suits insulators: a U favours moments, and an order of charges or orbitals that would open a gap can be missed."]}, "run_times": {"relaxation_and_ground_state": ["The learned potential PET-OMat, first guess at the structure, which DFT may not use (15 atoms): 7 s on 4 vCPUs (AMD EPYC).", "r²SCAN+U single point, 7 runs (15 atoms): from 10 s (36 k-points, spin-polarised, light settings) to 28 s (4×4×4 k-mesh, spin-polarised) on 4 vCPUs, summing to 2.1 min.", "r²SCAN+U single point, 12 runs (spin-polarised): from 11 s (15 atoms, 384 k-points, light settings) to 2.9 min (60 atoms, 288 k-points) on 16 vCPUs (AMD EPYC), summing to 6.6 min.", "r²SCAN+U search for the lowest filling of the orbitals, 2 runs (15 atoms, 18 k-points, spin-polarised, light settings): 13 to 77 s each on 4 vCPUs (Intel Xeon).", "r²SCAN+U relaxation, 3 runs (spin-polarised): from 17 s (15 atoms, 288 k-points, 6 steps) to 2.3 min (60 atoms, 80 k-points, 7 steps) on 16 vCPUs (AMD EPYC), summing to 2.9 min.", "r²SCAN+U single point with band energies, 3 runs (15 atoms, 1,152 k-points, spin-polarised): from 24 s (bands at 15 k-points) to 36 s (bands at 131 k-points) on 16 vCPUs (AMD EPYC), summing to 85 s.", "Together these used 3.2 vCPU-hours."]}}